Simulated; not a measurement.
{"formula": "RbLuP2S6", "space_group": "P-1", "property": "electric field gradients and quadrupole couplings", "method": {"name": "r²SCAN", "program": "dft", "known_error": "In our tests on 74 crystals, 83 quadrupole couplings of various elements lay typically 10% from the measured ones, and within 25% four times in five, though small ones can be far off."}, "notes": ["The gradients are for atoms at rest. Vzz is the tensor's principal value of largest size. A coupling is the size of eQVzz/h, for the isotope's tabulated quadrupole moment Q (Stone, IAEA, INDC(NDS)-0833, 2021). A site's number counts its element's sites in the structure's order.", "Spin–orbit coupling is left out, which can move the gradients at and beside Lu. In our tests it moved some heavy elements' by next to nothing, and Bi's in Bi₂Se₃ by over half.", "The remaining notes are on the crystal's structure and ground state.", "The gap in r²SCAN is typically 20 to 30% too narrow, by our tests."], "caution": "Some of these results are doubtful; see the notes after them.", "structure": {"cell": {"a": 7.093, "b": 7.267, "c": 9.647, "alpha": 94.51, "beta": 94.11, "gamma": 89.56}, "sites": [["Rb", "2i", 0.0038, 0.0854, 0.2482], ["Lu", "2i", 0.4489, 0.6125, 0.2746], ["P", "2i", 0.1586, 0.5152, 0.9847], ["P", "2i", 0.4511, 0.8888, 0.562], ["S", "2i", 0.1803, 0.4722, 0.7755], ["S", "2i", 0.2115, 0.7839, 0.4579], ["S", "2i", 0.2365, 0.769, 0.0678], ["S", "2i", 0.3074, 0.3313, 0.0955], ["S", "2i", 0.3501, 0.3156, 0.4589], ["S", "2i", 0.4378, 0.0153, 0.753]], "relaxed_in": "r²SCAN", "starting_structure": "a guess, made by putting other elements into another crystal's structure, and relaxing or resizing it with learned potentials"}, "values": {"sites": {"Rb": {"Vzz_1e21_V_per_m2": -1.42, "asymmetry": 0.89, "Vzz_axis": "towards a neighbouring S", "isotope": "87Rb", "quadrupole_coupling_size_MHz": 4.58, "highest_NQR_line_MHz": 2.58}, "Lu": {"Vzz_1e21_V_per_m2": 10.9, "asymmetry": 0.56, "isotope": "175Lu", "quadrupole_coupling_size_MHz": 916, "highest_NQR_line_MHz": 190}, "P1": {"Vzz_1e21_V_per_m2": -0.42, "asymmetry": 0.1}, "P2": {"Vzz_1e21_V_per_m2": 1.36, "asymmetry": 0.42}, "S1": {"Vzz_1e21_V_per_m2": 18.5, "asymmetry": 0.27, "isotope": "33S", "quadrupole_coupling_size_MHz": 31.1, "highest_NQR_line_MHz": 15.8}, "S2": {"Vzz_1e21_V_per_m2": 18.2, "asymmetry": 0.26, "isotope": "33S", "quadrupole_coupling_size_MHz": 30.5, "highest_NQR_line_MHz": 15.4}, "S3": {"Vzz_1e21_V_per_m2": 17.6, "asymmetry": 0.2, "isotope": "33S", "quadrupole_coupling_size_MHz": 29.5, "highest_NQR_line_MHz": 14.8}, "S4": {"Vzz_1e21_V_per_m2": 18.0, "asymmetry": 0.11, "isotope": "33S", "quadrupole_coupling_size_MHz": 30.1, "highest_NQR_line_MHz": 15.1}, "S5": {"Vzz_1e21_V_per_m2": 17.2, "asymmetry": 0.36, "isotope": "33S", "quadrupole_coupling_size_MHz": 28.9, "highest_NQR_line_MHz": 14.7}, "S6": {"Vzz_1e21_V_per_m2": 18.4, "asymmetry": 0.24, "isotope": "33S", "quadrupole_coupling_size_MHz": 30.9, "highest_NQR_line_MHz": 15.6}}}, "ground_state": {"method": "r²SCAN", "program": "dft", "energy_above_hull_meV_per_atom": 0, "magnetic_order": "none"}, "notes_on_the_results": {"notes": ["Where the asymmetry is near 1, Vzz's sign and axis say little."]}, "run_times": {"this_property": ["r²SCAN single point with electric field gradients (20 atoms, 80 k-points): 25 s on 16 vCPUs (Intel Xeon)."]}}